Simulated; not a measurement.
{"formula": "OsO3F2", "space_group": "P2_1/c", "property": "effective masses", "method": {"name": "r²SCAN+rVV10 without spin–orbit coupling or phonons, as the bare bands' conductivity masses, averaged over each edge's carriers at 300 K", "program": "The DFT code and BoltzTraP2 26.3.1"}, "notes": ["A carrier's mass is the harmonic mean over directions.", "The distance to the next band is the least at one k-point, among the states within 0.1 eV of the edge.", "Spin–orbit coupling on its heavy atoms can change the masses markedly.", "Coordinates of k are in the reciprocal axes of the conventional cell.", "The remaining notes are on the crystal's structure and ground state.", "The gap in r²SCAN+rVV10 is typically 20 to 30% too narrow, by our tests."], "caution": "Some of these results are doubtful; see the notes after them.", "values": {"electron_mass_mₑ": 3.9, "electron_masses_by_direction_mₑ": {"at 23° from [101]": 2.1, "along b": 4.0, "at 20° from [10−1]": 18}, "electron_density_of_states_mass_mₑ": 4.7, "effective_density_of_conduction_states_at_300_K_per_cm3": 2.6e+20, "conduction_bottom_at": "zone-boundary point k = (0.5, 0, 0)", "distance_to_the_next_conduction_band_eV": 0.0, "hole_mass_mₑ": 9.4, "hole_masses_by_direction_mₑ": {"along b": 7.1, "at 17° from [10−1]": 8.7, "at 26° from [101]": 16}, "hole_density_of_states_mass_mₑ": 14, "effective_density_of_valence_states_at_300_K_per_cm3": 1.4e+21, "valence_top_at": "near k = (0, 0.2, 0)", "distance_to_the_next_valence_band_eV": 0.0}, "structure": {"cell": {"a": 5.323, "b": 4.856, "c": 11.942, "beta": 98.97}, "sites": [["Os", "4e", 0.1982, 0.2219, 0.3664], ["O", "4e", 0.2453, 0.096, 0.9878], ["O", "4e", 0.3401, 0.581, 0.9044], ["O", "4e", 0.4033, 0.1305, 0.7903], ["F", "4e", 0.0481, 0.043, 0.2082], ["F", "4e", 0.1305, 0.6069, 0.1134]], "relaxed_in": "r²SCAN+rVV10", "starting_structure": "a calculated one from the Materials Project"}, "ground_state": {"method": "r²SCAN+rVV10", "program": "dft", "energy_above_hull_meV_per_atom": 0, "magnetic_order": "none"}, "notes_on_the_results": {"notes": ["HSE06 puts the valence top at Γ, so the holes' masses may differ from these."], "on_the_method": {"known_error": "We have no test on bands as narrow as its electrons' and holes', whose masses depend strongly on the functional, and whose real carriers often hop as small polarons."}}, "run_times": {"this_property": ["r²SCAN+rVV10 single point with band energies, 6 runs (24 atoms, 32 k-points): from 11 s (bands at 52 k-points) to 40 s (bands at 320 k-points) on 16 vCPUs, summing to 2.2 min.", "r²SCAN+rVV10 single point with band energies (24 atoms, 32 k-points, bands at 1 k-point): 10 s on 4 vCPUs (AMD EPYC).", "BoltzTraP2, band interpolation and Boltzmann transport (24 atoms, 13 bands, 659 irreducible k-points): 26 s on 4 vCPUs (AMD EPYC).", "Together these used 37 vCPU-minutes."]}}